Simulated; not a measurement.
{"formula": "Fe2TiO5", "space_group": "Cmcm", "property": "dielectric response", "method": {"name": "r²SCAN+U (U = 2.5 eV on Fe and 1.4 eV on Ti) finite displacements for the vibrations and the Born charges, by forces and Berry phases, and HSE06 perturbation theory for the electronic permittivity, at 0 K, in its magnetic order and averaged over that order's domains", "program": "dft", "known_error": "In our tests of this method on magnetic insulators in which HSE06 gave a value, most of them with a U, the electronic permittivity was typically 5% from the measured one (12 crystals, whose mean errors reached 10%), and the static one typically 7% (15, many measured at room temperature, whose mean errors reached 21%)."}, "notes": ["Perturbation theory here doesn't take r²SCAN with spin, so the electronic permittivity is HSE06's, on the same structure.", "The indices and the reflectance, at normal incidence, hold well below the gap and above the vibrations, and the polarisability is by Clausius and Mossotti's relation. A single permittivity is a mean over directions, and the single index and the reflectance follow from the mean electronic permittivity. The principal indices are listed lowest first, and the birefringence is their spread.", "Tensors have x along a and y in the plane of a and b, and a Born tensor is that of the atom at its site's listed position, with a row for each direction of the field. An element's sites are numbered in the structure's order.", "The listed frequencies are harmonic, at Γ and transverse, with each degenerate set given once. Stability away from Γ wasn't calculated.", "The remaining notes are on the crystal's structure and ground state.", "A real form can lie above another if it is made at high pressure or temperature. DFT can also misrank two forms, as r²SCAN puts rutile above anatase, and hcp Co above bcc.", "In our tests on oxides, the gap in r²SCAN with a U missed measured ones by 0.5 eV on average, and was about as often too wide as too narrow.", "r²SCAN+U can choose the wrong magnetic order, or give one to a crystal that really has none."], "structure": {"cell": {"a": 3.734, "b": 9.875, "c": 9.945}, "sites": [["Fe", "8f", 0, 0.14, 0.0623], ["Ti", "4c", 0, 0.8191, 0.25], ["O", "4c", 0, 0.2527, 0.25], ["O", "8f", 0, 0.0474, 0.6188], ["O", "8f", 0, 0.3064, 0.5783]], "relaxed_in": "r²SCAN+U (U = 2.5 eV on Fe and 1.4 eV on Ti)", "starting_structure": "a calculated one from the Materials Project"}, "values": {"static_permittivity": 22.4, "electronic_permittivity": 5.16, "ionic_permittivity": 17.2, "refractive_index": 2.27, "principal_refractive_indices": [2.243, 2.283, 2.286], "birefringence": 0.044, "reflectance_below_the_gap": 0.151, "electronic_polarisability_Å3_per_formula_unit": 12.7, "static_permittivity_tensor": [[16.1, 0, 0], [0, 15.2, 0], [0, 0, 35.9]], "electronic_permittivity_tensor": [[5.23, 0, 0], [0, 5.03, 0], [0, 0, 5.21]], "born_charges_e": [{"site": "Fe", "mean": 3.79, "tensor": [[3.79, 0, 0], [0, 3.93, 0.12], [0, -0.03, 3.67]]}, {"site": "Ti", "mean": 5.43, "tensor": [[5.04, 0, 0], [0, 4.81, 0], [0, 0, 6.44]]}, {"site": "O1", "mean": -2.68, "tensor": [[-4.13, 0, 0], [0, -1.6, 0], [0, 0, -2.32]]}, {"site": "O2", "mean": -2.62, "tensor": [[-0.92, 0, 0], [0, -3.47, -0.99], [0, -1.48, -3.47]]}, {"site": "O3", "mean": -2.55, "tensor": [[-3.33, 0, 0], [0, -2.06, 0.41], [0, 0.18, -2.26]]}], "infrared_active_frequencies_cm-1": [127, 199, 201, 216, 261, 265, 289, 312, 366, 401, 413, 420, 464, 475, 567, 621, 622, 733], "permittivity_that_each_adds": [0.23, 0.3, 0.0, 7.02, 0.0, 0.68, 1.54, 1.15, 0.98, 0.12, 1.74, 0.16, 2.58, 0.05, 0.01, 0.29, 0.07, 0.3], "other_optical_frequencies_cm-1": [135, 137, 144, 166, 170, 199, 210, 212, 233, 241, 241, 299, 313, 351, 352, 391, 401, 441, 443, 486, 492, 516, 572, 639, 666, 777, 784], "highest_polar_longitudinal_frequency_cm-1": 848}, "measured": ["Measured: refractive index 2.39 (pseudobrookite, at 589 nm)."], "ground_state": {"method": "r²SCAN+U", "program": "dft", "energy_above_hull_meV_per_atom": 28, "magnetic_order": "antiferromagnetic"}, "notes_on_the_results": {"notes": ["Of the 17.2 that the ions add to the mean permittivity, 7.02 comes from the vibration at 216 cm⁻¹ (kinetic energy 66% O and 28% Fe), 2.58 from that at 464 cm⁻¹ (81% O and 14% Fe) and 1.74 from that at 413 cm⁻¹ (69% O, 17% Ti and 14% Fe). The lowest vibration that adds 0.1 or more is at 127 cm⁻¹ (61% Fe and 38% O), and adds 0.23. The polar vibrations' mean frequency, weighted by what each adds and taken over inverse squares, is 265 cm⁻¹.", "The lowest optical vibration's kinetic energy is 61% Fe and 38% O, and the highest one's 83% O and 17% Ti.", "The structure's symmetry forbids piezoelectricity.", "For comparison, the crystal was relaxed again and calculated wholly in PBEsol, with a U of 3.5 eV on Fe. Its volume there is 0.8% smaller. That gives a mean electronic permittivity of 6.90 and a static one of 26.3, with the lowest vibration at 124 cm⁻¹. That relaxation, and any run in PBEsol with phonons or Berry phases, count in this record's times, but not in its values.", "The remaining notes are on the crystal's structure and ground state.", "Another structure of this formula, one from the Materials Project in space group Cmc2_1, lies 9 meV per atom below the crystal."]}, "run_times": {"this_property": ["r²SCAN+U finite-difference Γ-point phonons with their ground state (32 atoms, 40 k-points, spin-polarised): 43 min on 16 vCPUs (AMD EPYC).", "r²SCAN+U single point with Berry-phase polarisation, 27 runs (32 atoms, 72 k-points, spin-polarised): 2.6 to 6.5 min each on 16 vCPUs (AMD EPYC), summing to 2.4 h.", "HSE06 single point (32 atoms, 12 k-points, spin-polarised): 44 s on 16 vCPUs (AMD EPYC).", "HSE06 DFPT permittivity and Born charges with their ground state (32 atoms, 12 k-points, spin-polarised): 22 min on 32 vCPUs (AMD EPYC).", "PBEsol+U single point (32 atoms, 36 k-points, spin-polarised): 32 s on 4 vCPUs (AMD EPYC).", "PBEsol+U single point (32 atoms, 120 k-points, spin-polarised): 30 s on 16 vCPUs (AMD EPYC).", "PBEsol+U relaxation (32 atoms, 36 k-points, spin-polarised, 6 steps): 23 s on 16 vCPUs (AMD EPYC).", "PBEsol+U single point with band energies, 2 runs (32 atoms, 120 k-points, spin-polarised): 35 s (bands at 14 k-points) and 52 s (bands at 77 k-points) on 16 vCPUs (AMD EPYC).", "PBEsol+U DFPT Γ-point phonons, permittivity and Born charges with their ground state (32 atoms, 40 k-points, 48-point k-mesh for the field's response in a reduced basis, spin-polarised): 76 min on 16 vCPUs (AMD EPYC).", "Together these used 82 vCPU-hours."]}}